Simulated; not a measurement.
{"material": "amorphous SiO₂/largely crystalline HfO₂ with an oxide layer of 75% B and 25% Nb", "family": "dipole layers between amorphous silica and largely crystalline hafnia", "design": {"dopant": "Nb", "codopant": "B", "share": 75}, "added_cations_1e14_per_cm2": {"B": 5.44, "Nb": 1.81}, "method": "Learned potentials made this structure. NEP89 quenched the two films, and PET-MAD relaxed them, and then, with every mass set to 25 u, melted the middle of the stack at 5000 K, held it at 3200 K for 4.5 ps, cooled it to 1400 K in 9 ps and then to 100 K, and relaxed it. r²SCAN at 500 eV (PAW, Γ point, dipole correction) then relaxed it for up to 12 steps, towards 0.12 eV/Å. Atoms tagged 0 stayed where the potentials put them, and those tagged 2 moved as one body. The undoped stacks' and crystalline oxides' values were calculated beforehand in the DFT code, with the same PAW files. A threshold shift is the vacuum step of a blank, which is the same stack with a layer of HfO₂, less this stack's.", "check_against_measurements": "This method missed its check: for six elements, differences between mean shifts were 0.32 V off, where 0.25 was allowed and predicting no change gives 0.44. That supports a large change's direction, and not its size. The other quantities are unchecked. No measured shift was compared for B. No measured shift was compared for Nb.", "limits": "There is no silicon channel, gate metal or fixed charge, and the layer was put at the interface by hand. The potentials have no explicit long-range electrostatics. PET-MAD's energies favour large dipoles more than r²SCAN's do, so it probably exaggerates differences between layers. The slab's free faces can set its gap. The melt's height is fixed by an assumed volume for each oxide, which the added thickness mostly repeats.", "note": "This is one small glass. Its step scatters from glass to glass by 0.6 to 1.2 V, depending on the layer, so only the mean of many is a prediction. A state's shares are as the DFT code divides it among the atoms, and another division would give other shares.", "zero_of_the_shifts": "The blank only adds HfO₂ to HfO₂, which should shift nothing, yet its vacuum step lies 0.26 ± 0.05 V from that of the stack with no layer, for an unknown cause. So the zero of these shifts is unsure by about that much, and those from the blank were mostly more negative than the measured ones. This layer's mean shift is negative from the blank and positive from the stack with no layer, so the calculation doesn't show which way it moves a threshold.", "threshold_shift_of_all_cells_V": {"mean": -0.099, "standard_error": 0.079, "cells": 126, "mean_from_the_stack_with_no_layer": 0.168}, "r2SCAN": {"vacuum_step_hafnia_less_silica_eV": -1.002, "slab_gap_eV": 2.857, "highest_filled_state_shares": {"O": 0.95, "Si": 0.0, "Hf": 0.05, "Nb": 0.0, "B": 0.0}, "lowest_empty_state_shares": {"O": 0.33, "Si": 0.0, "Hf": 0.03, "Nb": 0.63, "B": 0.01}, "threshold_shift_V": 0.455, "largest_force_left_eV_per_angstrom": 0.119, "dopants": {"B": {"effective_coordination_number": 2.94, "oxygen_bond_angstrom": 1.369, "share_of_its_oxygens_on_Si": 0.24, "share_of_its_oxygens_on_Hf": 0.65}, "Nb": {"effective_coordination_number": 4.23, "oxygen_bond_angstrom": 1.889, "share_of_its_oxygens_on_Si": 0.12, "share_of_its_oxygens_on_Hf": 0.75}}, "Si_O_Si_bridges": 45, "oxygens_on_one_Si": 6, "O_O_bonds": 0}, "structure_from_the_learned_potentials": {"cell_angstrom": [10.5, 10.5, 29.0], "elements": "O O Si Si O O O O O Si O O O Si Si Si O O Si O Si O O Si O Si O Si O O O O O O O Si Si O Si O Si Si Si O O O Si Si O Si O O O O Si O O Si O O O O O O Si O O O O O Si O Hf O O O O Hf Hf Hf O O O O O Hf O Hf O Hf O O O O Hf Hf O O Hf O O O Hf Hf Hf O O O O Hf O O Hf O O Hf Hf O O O O O O O O Hf O Hf O O O O Hf O O O Hf Hf O Hf O O Hf O O O O Nb O O B B O O O B O O B O O O B Nb B O", "tags": "0101110001010011111010110011101101100000001000010100000110111011010100112212122211112121211122221212111212221122211211221221111211121221222112121111111111111111111111", "positions_angstrom": [[4.548, 9.423, 6.322], [9.881, 3.536, 9.321], [1.286, 8.733, 8.931], [0.634, 2.607, 9.74], [3.065, 1.706, 13.28], [3.476, 0.896, 10.74], [8.358, 1.677, 8.492], [8.595, 7.397, 7.786], [8.01, 4.345, 7.597], [4.402, 6.576, 10.292], [7.079, 8.586, 5.832], [0.417, 1.534, 10.898], [4.397, 6.359, 8.709], [4.321, 5.8, 7.212], [5.386, 8.835, 11.957], [3.179, 0.429, 12.287], [8.761, 8.44, 10.182], [7.545, 5.493, 12.583], [8.96, 5.441, 11.72], [0.946, 1.65, 8.474], [9.341, 7.232, 9.259], [2.76, 8.645, 8.244], [5.894, 1.42, 9.723], [1.862, 2.78, 13.611], [8.089, 6.135, 5.606], [7.242, 4.876, 6.253], [6.806, 9.543, 11.544], [4.349, 1.957, 9.852], [8.482, 8.192, 12.971], [6.336, 0.711, 5.35], [4.553, 8.153, 10.703], [3.103, 5.816, 10.924], [6.229, 2.314, 7.39], [5.764, 7.598, 12.95], [2.443, 4.072, 12.754], [0.662, 1.818, 6.864], [0.393, 9.435, 6.256], [3.767, 2.085, 8.324], [6.037, 2.273, 5.792], [2.039, 2.406, 6.288], [8.977, 3.139, 8.061], [6.831, 1.205, 8.39], [0.519, 0.006, 11.385], [0.237, 0.528, 5.957], [6.647, 10.227, 7.769], [4.456, 2.57, 5.651], [3.451, 2.866, 6.907], [8.375, 9.071, 11.624], [1.895, 8.942, 5.815], [2.9, 4.224, 11.173], [9.952, 2.892, 6.778], [6.951, 3.549, 5.281], [3.434, 4.455, 7.189], [9.718, 8.455, 5.663], [8.378, 7.651, 6.198], [4.221, 3.361, 10.7], [1.75, 3.663, 10.198], [3.227, 8.516, 6.67], [9.506, 10.211, 11.843], [9.56, 3.954, 11.867], [1.682, 10.318, 12.501], [3.613, 6.975, 6.342], [4.942, 5.303, 13.606], [5.652, 5.833, 11.005], [6.135, 9.835, 6.272], [8.898, 5.916, 10.15], [0.512, 7.299, 9.108], [9.963, 6.424, 12.534], [0.296, 9.447, 7.87], [5.799, 5.492, 6.646], [6.017, 6.022, 12.575], [1.166, 9.539, 10.276], [1.668, 0.198, 22.19], [5.503, 8.952, 21.711], [6.573, 3.647, 20.083], [0.3, 0.201, 23.663], [1.25, 5.374, 17.856], [9.505, 1.947, 23.29], [1.667, 7.198, 22.189], [9.505, 8.946, 23.293], [6.366, 3.009, 15.209], [9.007, 2.775, 16.121], [6.919, 0.334, 20.145], [9.761, 0.931, 17.868], [5.548, 7.2, 23.669], [7.984, 1.51, 14.877], [8.36, 0.197, 23.718], [6.059, 5.51, 19.454], [2.78, 1.948, 21.906], [8.286, 4.049, 17.652], [9.615, 10.166, 19.703], [9.65, 0.505, 15.082], [0.3, 7.2, 23.663], [8.36, 3.698, 23.717], [4.252, 8.946, 23.294], [6.916, 7.198, 22.195], [6.282, 4.675, 17.509], [0.253, 5.453, 21.706], [0.297, 1.686, 16.113], [8.028, 1.948, 21.906], [6.6, 7.358, 20.058], [9.67, 3.5, 19.055], [6.321, 9.135, 19.159], [1.668, 3.698, 22.189], [0.29, 6.647, 16.272], [8.359, 7.197, 23.72], [5.548, 0.199, 23.667], [8.029, 5.449, 21.906], [4.711, 10.494, 18.962], [3.001, 0.669, 18.075], [8.03, 8.947, 21.907], [5.548, 3.699, 23.669], [4.252, 5.447, 23.295], [1.701, 2.88, 15.206], [8.295, 5.576, 19.116], [4.253, 1.946, 23.296], [5.724, 1.823, 19.634], [1.262, 7.074, 20.15], [0.253, 8.952, 21.706], [5.502, 5.452, 21.711], [4.066, 2.512, 18.587], [0.3, 3.699, 23.661], [3.107, 3.698, 23.717], [7.909, 9.757, 18.05], [5.526, 8.061, 17.638], [0.26, 1.897, 19.548], [4.558, 9.404, 15.913], [6.917, 0.197, 22.195], [4.489, 1.19, 16.401], [1.55, 2.222, 17.934], [6.717, 2.181, 17.839], [3.108, 0.197, 23.717], [10.321, 5.667, 19.356], [0.253, 1.952, 21.704], [2.781, 8.948, 21.903], [1.723, 0.34, 19.88], [9.504, 5.447, 23.291], [6.916, 3.698, 22.195], [5.501, 1.953, 21.711], [2.694, 4.163, 18.501], [4.112, 5.326, 19.129], [3.107, 7.197, 23.716], [0.698, 8.84, 19.482], [2.78, 5.448, 21.904], [2.172, 9.169, 18.013], [6.388, 0.287, 15.206], [8.432, 2.311, 13.149], [5.418, 3.02, 16.695], [1.84, 0.201, 16.346], [4.38, 9.902, 12.666], [9.384, 7.276, 13.467], [4.857, 8.207, 16.495], [9.638, 7.154, 14.764], [1.543, 3.652, 20.068], [1.247, 8.397, 15.943], [1.723, 9.356, 16.673], [3.803, 4.231, 16.421], [10.259, 7.54, 18.221], [9.579, 2.903, 12.744], [4.34, 7.067, 15.857], [1.908, 5.893, 15.026], [9.38, 5.33, 16.771], [8.998, 10.417, 18.484], [3.667, 5.568, 15.055], [5.202, 0.129, 15.796], [0.303, 2.472, 13.237]]}, "structure_after_r2SCAN": {"cell_angstrom": [10.5, 10.5, 29.0], "elements": "O O Si Si O O O O O Si O O O Si Si Si O O Si O Si O O Si O Si O Si O O O O O O O Si Si O Si O Si Si Si O O O Si Si O Si O O O O Si O O Si O O O O O O Si O O O O O Si O Hf O O O O Hf Hf Hf O O O O O Hf O Hf O Hf O O O O Hf Hf O O Hf O O O Hf Hf Hf O O O O Hf O O Hf O O Hf Hf O O O O O O O O Hf O Hf O O O O Hf O O O Hf Hf O Hf O O Hf O O O O Nb O O B B O O O B O O B O O O B Nb B O", "tags": "0101110001010011111010110011101101100000001000010100000110111011010100112212122211112121211122221212111212221122211211221221111211121221222112121111111111111111111111", "positions_angstrom": [[4.548, 9.423, 6.322], [9.901, 3.528, 9.314], [1.286, 8.733, 8.931], [0.686, 2.643, 9.737], [3.398, 1.744, 13.223], [3.555, 0.928, 10.712], [8.358, 1.677, 8.492], [8.595, 7.397, 7.786], [8.01, 4.345, 7.597], [4.545, 6.609, 10.274], [7.079, 8.586, 5.832], [0.506, 1.587, 10.928], [4.397, 6.359, 8.709], [4.321, 5.8, 7.212], [5.566, 8.843, 11.938], [3.363, 0.453, 12.265], [8.834, 8.429, 10.232], [7.803, 5.543, 12.53], [9.23, 5.481, 11.713], [0.946, 1.65, 8.474], [9.362, 7.238, 9.257], [2.76, 8.645, 8.244], [5.933, 1.423, 9.728], [2.326, 2.928, 13.583], [8.089, 6.135, 5.606], [7.242, 4.876, 6.253], [7.0, 9.552, 11.641], [4.402, 1.986, 9.818], [8.765, 8.18, 13.053], [6.336, 0.711, 5.35], [4.778, 8.181, 10.65], [3.213, 5.904, 10.878], [6.229, 2.314, 7.39], [5.928, 7.579, 12.908], [2.805, 4.171, 12.663], [0.662, 1.818, 6.864], [0.393, 9.435, 6.256], [3.767, 2.085, 8.324], [6.037, 2.273, 5.792], [2.039, 2.406, 6.288], [8.977, 3.139, 8.061], [6.831, 1.205, 8.39], [0.667, 0.055, 11.402], [0.237, 0.528, 5.957], [6.647, 10.227, 7.769], [4.456, 2.57, 5.651], [3.451, 2.866, 6.907], [8.559, 9.06, 11.706], [1.895, 8.942, 5.815], [3.025, 4.303, 11.064], [9.952, 2.892, 6.778], [6.951, 3.549, 5.281], [3.434, 4.455, 7.189], [9.718, 8.455, 5.663], [8.378, 7.651, 6.198], [4.324, 3.439, 10.555], [1.817, 3.711, 10.164], [3.227, 8.516, 6.67], [9.678, 10.208, 11.888], [9.872, 4.018, 11.863], [1.858, 10.385, 12.487], [3.613, 6.975, 6.342], [5.371, 5.243, 13.635], [5.795, 5.83, 10.97], [6.135, 9.835, 6.272], [9.025, 5.908, 10.146], [0.512, 7.299, 9.108], [10.251, 6.466, 12.503], [0.296, 9.447, 7.87], [5.799, 5.492, 6.646], [6.276, 6.028, 12.504], [1.23, 9.565, 10.266], [2.773, 0.35, 22.182], [6.608, 9.104, 21.703], [7.632, 3.787, 20.054], [1.404, 0.353, 23.655], [2.185, 5.5, 17.867], [10.61, 2.099, 23.283], [2.772, 7.35, 22.181], [10.61, 9.098, 23.285], [7.223, 3.105, 15.219], [9.863, 2.836, 16.152], [7.957, 0.486, 20.134], [10.696, 1.076, 17.94], [6.653, 7.353, 23.661], [8.813, 1.54, 14.97], [9.464, 0.349, 23.711], [7.07, 5.653, 19.46], [3.885, 2.1, 21.899], [9.264, 4.175, 17.663], [10.638, 10.261, 19.736], [10.524, 0.583, 15.119], [1.405, 7.352, 23.656], [9.464, 3.85, 23.71], [5.357, 9.098, 23.286], [8.021, 7.35, 22.187], [7.247, 4.806, 17.503], [1.357, 5.605, 21.698], [1.146, 1.758, 16.166], [9.133, 2.1, 21.899], [7.665, 7.482, 20.066], [10.715, 3.638, 19.015], [7.309, 9.262, 19.204], [2.772, 3.85, 22.182], [1.028, 6.859, 16.225], [9.464, 7.349, 23.712], [6.653, 0.352, 23.66], [9.133, 5.601, 21.898], [5.708, 10.644, 18.996], [3.989, 0.796, 18.068], [9.135, 9.099, 21.899], [6.653, 3.852, 23.661], [5.357, 5.599, 23.287], [2.345, 3.07, 15.177], [9.339, 5.702, 19.087], [5.358, 2.098, 23.288], [6.736, 1.959, 19.63], [2.342, 7.224, 20.141], [1.358, 9.104, 21.699], [6.607, 5.604, 21.704], [5.057, 2.655, 18.613], [1.404, 3.851, 23.654], [4.212, 3.85, 23.71], [8.91, 9.844, 18.092], [6.478, 8.161, 17.7], [1.284, 2.042, 19.564], [5.383, 9.53, 16.075], [8.022, 0.349, 22.188], [5.394, 1.338, 16.425], [2.553, 2.35, 17.947], [7.673, 2.301, 17.819], [4.212, 0.349, 23.71], [11.368, 5.793, 19.403], [1.357, 2.104, 21.697], [3.886, 9.1, 21.895], [2.75, 0.482, 19.886], [10.609, 5.6, 23.284], [8.021, 3.85, 22.187], [6.606, 2.105, 21.703], [3.676, 4.313, 18.497], [5.123, 5.445, 19.137], [4.212, 7.349, 23.709], [1.722, 8.962, 19.482], [3.885, 5.6, 21.897], [3.143, 9.298, 17.993], [7.257, 0.307, 15.297], [8.964, 2.27, 13.174], [6.345, 3.186, 16.736], [2.748, 0.335, 16.356], [4.544, 9.896, 12.622], [9.824, 7.371, 13.471], [5.736, 8.313, 16.602], [10.374, 7.412, 14.692], [2.555, 3.813, 20.08], [2.15, 8.527, 15.949], [2.657, 9.489, 16.664], [4.65, 4.329, 16.472], [11.215, 7.657, 18.263], [10.03, 2.977, 12.742], [5.184, 7.189, 15.966], [2.64, 6.021, 15.092], [10.243, 5.422, 16.605], [9.976, 10.527, 18.551], [4.39, 5.722, 15.192], [6.065, 0.227, 15.886], [0.77, 2.665, 13.25]]}, "run_times": ["melt and quench of 2 cells with the learned potential PET-MAD, 64 runs (166 atoms): 2,622 to 7,358 s each on 4 vCPUs (AMD EPYC, Intel Xeon).", "r²SCAN relaxation, 128 runs (166 atoms): 108 to 1,376 s each on 16 vCPUs (AMD EPYC, Intel Xeon).", "HSE06 single point, 4 runs (166 atoms): 600 to 848 s each on 16 vCPUs (AMD EPYC, Intel Xeon)."]}